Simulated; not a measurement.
{"formula": "Cu2MgSiTeSe3", "space_group": "Cm", "property": "Seebeck coefficient against doping and temperature", "of": {"carriers": "holes"}, "method": {"name": "Boltzmann equation at a constant relaxation time, on HSE06's bands with spin–orbit coupling, as our own script fitted them to its levels and r²SCAN's", "program": "The DFT code and BoltzTraP2 26.3.1", "known_error": "In our only tests with gaps over 1 eV in r²SCAN, on three oxides and TiCoSb, whose gaps reach 2.2 eV, it fell short of all 14 measured coefficients, typically by a third."}, "notes": ["BoltzTraP2 interpolated the bands from 352 k-points that symmetry leaves distinct, and misses further points near the edges by about 1 meV.", "Each mass is that of one parabolic band with as many holes and the same conductivity or Seebeck coefficient.", "The values without an axis are for grains of all orientations side by side. In so low a symmetry the axes are the conductivity's principal ones, which are found anew at each doping and temperature.", "While one sign of carrier conducts, the coefficient depends on how the relaxation time changes with energy, and not on its length. The second set of values has scattering in proportion to the density of states, which in doped crystals missed measurements by more, nearly always falling short, and sometimes had the wrong sign.", "Doping only moves the Fermi level in the static crystal's bands, which is crude at 10²¹ per cm³. Phonon drag and polarons are left out, and whether the crystal can be so doped or so heated isn't calculated.", "The remaining notes are on the crystal's structure and ground state.", "r²SCAN puts Cu's and Ag's filled d levels too high, so such a compound's gap is typically 0.6 to 1.1 eV too narrow, and can close."], "caution": "Some of these results are doubtful; see the notes after them.", "structure": {"cell": {"a": 8.221, "b": 8.182, "c": 6.846, "beta": 125.95}, "sites": [["Cu", "4b", 0, 0.2374, 0], ["Mg", "2a", 0.4959, 0, 0.4671], ["Si", "2a", 0.9797, 0, 0.4823], ["Te", "2a", 0.3571, 0, 0.7535], ["Se", "2a", 0.885, 0, 0.7397], ["Se", "4b", 0.3611, 0.2746, 0.2292]], "relaxed_in": "r²SCAN", "starting_structure": "a calculated one from the Open Quantum Materials Database"}, "values": {"net_doping_per_cm3": [1e+18, 1e+19, 1e+20, 1e+21], "seebeck_coefficient_microvolt_per_K": {"300 K": [455, 266, 127, 70], "600 K": [614, 419, 245, 118], "900 K": [704, 506, 317, 153]}, "seebeck_coefficient_with_scattering_by_density_of_states_microvolt_per_K": {"300 K": [363, 178, 42, 28], "600 K": [486, 291, 119, 45], "900 K": [571, 374, 189, 68]}, "seebeck_coefficient_by_axis_microvolt_per_K": {"best conducting": {"300 K": [452, 262, 122, 73], "600 K": [610, 415, 242, 119], "900 K": [701, 504, 314, 150]}, "second": {"300 K": [463, 274, 133, 59], "600 K": [614, 418, 240, 105], "900 K": [696, 498, 307, 144]}, "third": {"300 K": [457, 270, 144, 74], "600 K": [637, 442, 268, 132], "900 K": [734, 537, 346, 180]}}, "conductivity_over_relaxation_time_1e18_per_ohm_m_s": {"300 K": [0.048, 0.47, 3.9, 31], "600 K": [0.037, 0.37, 3.5, 29], "900 K": [0.031, 0.31, 3.1, 27]}, "conductivity_over_relaxation_time_by_axis_1e18_per_ohm_m_s": {"best conducting": {"300 K": [0.094, 0.91, 7.3, 57], "600 K": [0.07, 0.69, 6.4, 54], "900 K": [0.058, 0.58, 5.6, 49]}, "second": {"300 K": [0.035, 0.35, 3.1, 23], "600 K": [0.029, 0.28, 2.7, 21], "900 K": [0.024, 0.24, 2.3, 19]}, "third": {"300 K": [0.015, 0.14, 1.2, 13], "600 K": [0.013, 0.13, 1.2, 12], "900 K": [0.012, 0.12, 1.2, 12]}}, "undoped_seebeck_coefficient_microvolt_per_K": {"900 K": -551}, "undoped_seebeck_coefficient_with_scattering_by_density_of_states_microvolt_per_K": {"900 K": -930}, "undoped_seebeck_coefficient_by_axis_microvolt_per_K": {"best conducting": {"900 K": -338}, "second": {"900 K": -660}, "third": {"900 K": -787}}, "undoped_conductivity_over_relaxation_time_1e18_per_ohm_m_s": {"900 K": 0.00012}, "undoped_conductivity_over_relaxation_time_by_axis_1e18_per_ohm_m_s": {"best conducting": {"900 K": 0.00015}, "second": {"900 K": 0.00011}, "third": {"900 K": 8.4e-05}}, "undoped_carriers_of_each_sign_per_cm3": {"900 K": 810000000000000.0}, "fermi_level_below_the_valence_band_top_eV": {"300 K": [-0.07, 0.0, 0.09, 0.25], "600 K": [-0.21, -0.09, 0.04, 0.23], "900 K": [-0.4, -0.22, -0.03, 0.2]}, "conductivity_mass_in_electron_masses": {"300 K": [0.59, 0.6, 0.73, 0.91], "600 K": [0.76, 0.76, 0.82, 0.97], "900 K": [0.9, 0.9, 0.92, 1.1]}, "seebeck_mass_in_electron_masses": {"300 K": [0.74, 0.77, 1.0, 2.4], "600 K": [1.3, 1.3, 1.5, 2.2], "900 K": [1.7, 1.7, 1.8, 2.1]}, "highest_power_factor_over_relaxation_time_1e10_W_per_m_K2_s": {"300 K": 15, "600 K": 40, "900 K": 63}, "doping_at_that_power_factor_per_cm3": {"300 K": 8e+20, "600 K": 9e+20, "900 K": 1e+21}, "seebeck_coefficient_at_that_power_factor_microvolt_per_K": {"300 K": 77, "600 K": 122, "900 K": 153}, "with_a_coefficient_of_at_least_100_microvolt_per_K": {"highest_power_factor_over_relaxation_time_1e10_W_per_m_K2_s": {"300 K": 11}, "doping_at_that_power_factor_per_cm3": {"300 K": 3e+20}, "seebeck_coefficient_at_that_power_factor_microvolt_per_K": {"300 K": 100}}, "gap_of_these_bands_eV": 1.7}, "ground_state": {"method": "r²SCAN", "program": "dft", "energy_above_hull_meV_per_atom": 49, "magnetic_order": "none"}, "notes_on_the_results": {"notes": ["The bands are r²SCAN's, corrected by a fit to HSE06's own levels at 52 k-points. Near the edges the fit misses a point that is left out of it by about 6 meV, on average.", "The bands have a gap of 1.70 eV, against a gap of 1.08 eV in r²SCAN with spin–orbit coupling.", "Within 0.3 eV of their top, the valence bands have maxima at Γ (one valley), at Γ (one valley, 0.13 eV lower) and at the zone-boundary point k = (0, 1, 0) (one valley, 0.23 eV lower). Here k is in the reciprocal axes of the conventional cell. Valleys with a barrier of under 15 meV between them count as one.", "The undoped values hang on the gap, and the coefficient above all on the assumption that electrons and holes have the same relaxation time. At 900 K they hold only for a perfect crystal, since a real one's defects can outnumber so few carriers. At 900 K the coefficient can be tens of μV/K off, since the sums count no state over 18 kT from the Fermi level. At 300 and 600 K the gap is too wide for the sums to give them.", "The highest power factor is sought among the dopings of 10¹⁷ to 10²¹ per cm³ that give the coefficient the carriers' own sign, and leave the Fermi level within 0.5 eV of the gap. At 900 K it is still rising at one of those limits. At 300 K its coefficient is under 100 μV/K in size, so the carriers' own conduction of heat would leave a poor thermoelectric."]}, "run_times": {"this_property": ["r²SCAN+SOC single point with band energies, 7 runs (8 atoms, 60 k-points): from 14 s (bands at 10 k-points) to 37 s (bands at 101 k-points) on 16 vCPUs (AMD EPYC), summing to 2.7 min.", "Gaussian-process model of a hybrid's correction to the bands, 4 runs: 2 to 3 s each on 4 vCPUs (AMD EPYC), summing to 9 s.", "HSE06+SOC single point with band energies, 3 runs (8 atoms, 3×3×3 k-mesh, light settings): from 1.9 min (bands at 12 k-points) to 2.2 min (bands at 18 k-points) on 16 vCPUs (AMD EPYC), summing to 6.1 min.", "BoltzTraP2, band interpolation and Boltzmann transport (8 atoms, 14 bands, 352 irreducible k-points): 29 s on 4 vCPUs (AMD EPYC).", "BoltzTraP2, band interpolation and search for valleys (8 atoms, 14 bands, 352 irreducible k-points): 20 s on 4 vCPUs (AMD EPYC).", "Together these used 2.4 vCPU-hours."]}}